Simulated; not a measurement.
{"material": "amorphous SiO₂/largely crystalline HfO₂ with an oxide layer of 75% Ge and 25% Zr", "family": "dipole layers between amorphous silica and largely crystalline hafnia", "design": {"dopant": "Zr", "codopant": "Ge", "share": 75}, "added_cations_1e14_per_cm2": {"Ge": 5.44, "Zr": 1.81}, "method": "Learned potentials made this structure. NEP89 quenched the two films, and PET-MAD relaxed them, and then, with every mass set to 25 u, melted the middle of the stack at 5000 K, held it at 3200 K for 4.5 ps, cooled it to 1400 K in 9 ps and then to 100 K, and relaxed it. r²SCAN at 500 eV (PAW, Γ point, dipole correction) then relaxed it for up to 12 steps, towards 0.12 eV/Å. Atoms tagged 0 stayed where the potentials put them, and those tagged 2 moved as one body. The undoped stacks' and crystalline oxides' values were calculated beforehand in the DFT code, with the same PAW files. A threshold shift is the vacuum step of a blank, which is the same stack with a layer of HfO₂, less this stack's.", "check_against_measurements": "This method missed its check: for six elements, differences between mean shifts were 0.32 V off, where 0.25 was allowed and predicting no change gives 0.44. That supports a large change's direction, and not its size. The other quantities are unchecked. No measured shift was compared for Ge. No measured shift was compared for Zr.", "limits": "There is no silicon channel, gate metal or fixed charge, and the layer was put at the interface by hand. The potentials have no explicit long-range electrostatics. PET-MAD's energies favour large dipoles more than r²SCAN's do, so it probably exaggerates differences between layers. The slab's free faces can set its gap. The melt's height is fixed by an assumed volume for each oxide, which the added thickness mostly repeats.", "note": "This is one small glass. Its step scatters from glass to glass by 0.6 to 1.2 V, depending on the layer, so only the mean of many is a prediction. A state's shares are as the DFT code divides it among the atoms, and another division would give other shares.", "zero_of_the_shifts": "The blank only adds HfO₂ to HfO₂, which should shift nothing, yet its vacuum step lies 0.26 ± 0.05 V from that of the stack with no layer, for an unknown cause. So the zero of these shifts is unsure by about that much, and those from the blank were mostly more negative than the measured ones. This layer's mean shift is negative from the blank and positive from the stack with no layer, so the calculation doesn't show which way it moves a threshold.", "threshold_shift_of_all_cells_V": {"mean": -0.076, "standard_error": 0.07, "cells": 124, "mean_from_the_stack_with_no_layer": 0.179}, "r2SCAN": {"vacuum_step_hafnia_less_silica_eV": -1.647, "slab_gap_eV": 3.816, "highest_filled_state_shares": {"O": 0.95, "Si": 0.05, "Hf": 0.0, "Ge": 0.0, "Zr": 0.0}, "lowest_empty_state_shares": {"O": 0.51, "Si": 0.01, "Hf": 0.26, "Ge": 0.2, "Zr": 0.03}, "threshold_shift_V": 0.62, "largest_force_left_eV_per_angstrom": 0.094, "dopants": {"Ge": {"effective_coordination_number": 3.96, "oxygen_bond_angstrom": 1.746, "share_of_its_oxygens_on_Si": 0.45, "share_of_its_oxygens_on_Hf": 0.41}, "Zr": {"effective_coordination_number": 4.52, "oxygen_bond_angstrom": 2.019, "share_of_its_oxygens_on_Si": 0.5, "share_of_its_oxygens_on_Hf": 0.3}}, "Si_O_Si_bridges": 40, "oxygens_on_one_Si": 16, "O_O_bonds": 0}, "structure_from_the_learned_potentials": {"cell_angstrom": [10.5, 10.5, 29.0], "elements": "O Si O Si O O O O O O Si O Si O O O O Si O Si O O O Si O O Si O O O O Si Si Si O O Si O Si O O O O O O O Si Si Si O Si O Si Si O Si O O O O Si O Si Si O O O O O O Si O O Hf O O O O O O O Hf O O Hf O O Hf Hf Hf Hf O O O O O Hf O O O O O Hf O Hf Hf Hf O Hf O Hf Hf O O O Hf O Hf Hf O O O O Hf O O O O O O Hf O O Hf O O Hf O O Hf Hf O O O O O Ge O Ge O O O O O Zr O Ge Ge Zr Ge O O O O Ge O O O", "tags": "100011000101101101011011100110011111000111001110001001111000010000000100112112122211122211122211212112212121122112112112212212222112221121122211111111111111111111111111", "positions_angstrom": [[1.642, 3.06, 10.15], [8.499, 0.38, 6.36], [6.005, 5.307, 7.952], [9.253, 5.872, 6.895], [4.972, 0.9, 11.906], [7.441, 4.342, 9.453], [2.183, 1.842, 8.141], [8.112, 10.235, 7.803], [0.698, 2.908, 6.22], [6.384, 8.975, 9.288], [9.8, 2.844, 7.067], [9.776, 5.485, 10.373], [1.016, 1.866, 9.255], [5.594, 0.103, 7.334], [2.205, 9.61, 11.944], [1.619, 6.082, 15.355], [1.512, 9.627, 7.809], [7.038, 8.283, 10.586], [10.091, 1.973, 8.404], [8.398, 5.753, 9.492], [4.264, 4.078, 9.595], [7.318, 10.379, 5.348], [6.522, 1.036, 9.661], [2.896, 4.021, 10.578], [7.663, 1.111, 12.082], [7.854, 5.862, 6.062], [1.434, 7.113, 6.046], [3.357, 7.255, 12.103], [2.964, 8.39, 9.725], [1.994, 0.681, 5.78], [9.397, 4.352, 7.434], [0.594, 6.0, 11.178], [5.806, 3.387, 15.399], [1.125, 0.317, 11.817], [0.402, 5.812, 12.815], [5.959, 8.281, 11.804], [5.011, 2.874, 6.145], [5.503, 6.865, 5.845], [4.252, 7.87, 5.852], [7.451, 6.77, 10.301], [0.867, 7.593, 11.053], [0.812, 0.611, 10.248], [9.069, 6.907, 8.158], [4.816, 9.271, 5.137], [6.219, 3.077, 11.267], [2.014, 5.397, 10.65], [6.356, 4.071, 12.54], [2.5, 8.381, 8.201], [2.096, 2.129, 6.536], [8.59, 2.023, 6.338], [2.374, 8.193, 11.213], [5.71, 4.23, 5.564], [5.738, 3.947, 8.828], [0.287, 6.215, 14.364], [9.83, 5.081, 15.077], [6.334, 1.44, 11.22], [10.302, 7.702, 14.833], [1.685, 7.072, 7.665], [0.053, 6.23, 5.927], [9.991, 10.393, 6.054], [1.025, 9.971, 6.279], [3.453, 3.622, 12.031], [6.66, 10.376, 8.515], [6.28, 5.552, 6.351], [3.852, 8.416, 7.319], [5.303, 1.534, 5.263], [3.381, 3.003, 6.111], [5.571, 2.79, 7.69], [1.128, 8.597, 5.451], [10.268, 10.469, 12.604], [5.718, 0.02, 5.71], [2.946, 6.941, 5.36], [3.021, 4.901, 17.914], [2.965, 0.925, 19.642], [6.471, 9.111, 22.044], [7.129, 4.326, 15.551], [4.774, 4.813, 20.324], [6.468, 3.865, 22.045], [9.836, 1.251, 18.693], [8.221, 3.538, 23.856], [8.221, 8.79, 23.856], [4.719, 4.979, 22.338], [0.364, 8.003, 19.836], [10.218, 3.647, 17.924], [10.095, 2.896, 19.792], [9.97, 9.113, 22.04], [1.227, 1.096, 23.803], [8.219, 10.228, 22.33], [10.139, 1.849, 16.632], [2.984, 4.115, 19.828], [10.093, 6.346, 19.561], [9.973, 1.138, 21.849], [4.721, 1.096, 23.803], [2.967, 3.866, 22.046], [8.312, 3.942, 20.156], [4.536, 4.33, 15.813], [4.721, 10.226, 22.331], [4.408, 10.116, 20.092], [1.218, 3.536, 23.863], [8.1, 9.518, 13.932], [4.812, 6.984, 17.011], [6.47, 6.389, 21.854], [2.969, 7.642, 23.435], [0.994, 4.88, 20.198], [2.969, 2.39, 23.43], [1.284, 7.909, 16.693], [9.97, 2.392, 23.431], [5.042, 7.506, 19.707], [1.224, 4.638, 16.81], [1.216, 8.79, 23.857], [1.22, 4.977, 22.338], [10.067, 9.729, 19.303], [6.814, 1.779, 18.772], [2.972, 1.143, 21.843], [8.31, 9.705, 20.253], [4.345, 8.795, 18.441], [4.716, 3.536, 23.859], [6.87, 8.113, 20.04], [6.312, 3.419, 19.707], [9.973, 3.862, 22.044], [8.213, 1.1, 23.8], [3.286, 0.297, 17.714], [1.226, 6.349, 23.807], [1.219, 10.229, 22.33], [8.185, 6.812, 19.457], [2.974, 6.392, 21.851], [2.968, 9.117, 22.048], [9.97, 6.388, 21.853], [8.222, 6.348, 23.809], [10.11, 8.883, 17.394], [6.57, 0.526, 17.309], [6.468, 1.139, 21.844], [4.721, 8.786, 23.856], [6.471, 7.64, 23.435], [5.573, 3.202, 13.753], [0.316, 6.251, 17.666], [9.97, 7.645, 23.432], [4.235, 2.538, 19.55], [0.882, 0.386, 16.25], [6.468, 2.391, 23.428], [8.222, 4.978, 22.336], [4.72, 6.346, 23.813], [1.841, 1.533, 12.549], [1.19, 2.944, 15.95], [5.177, 9.528, 16.34], [7.36, 7.708, 15.973], [8.582, 10.173, 12.416], [6.46, 9.279, 18.443], [2.632, 0.17, 16.016], [2.523, 8.084, 18.146], [5.91, 1.963, 16.082], [5.648, 5.485, 12.271], [1.262, 10.412, 20.179], [6.036, 4.548, 18.107], [3.683, 1.911, 13.05], [8.348, 9.106, 11.063], [5.006, 7.072, 12.59], [5.655, 7.958, 15.744], [8.826, 8.945, 15.658], [8.55, 3.965, 14.59], [3.44, 1.21, 14.905], [1.648, 2.548, 19.7], [7.925, 4.244, 12.971], [9.08, 2.4, 15.026], [4.708, 5.252, 17.286], [5.013, 7.291, 14.304], [8.376, 0.26, 16.561], [2.52, 8.991, 15.546]]}, "structure_after_r2SCAN": {"cell_angstrom": [10.5, 10.5, 29.0], "elements": "O Si O Si O O O O O O Si O Si O O O O Si O Si O O O Si O O Si O O O O Si Si Si O O Si O Si O O O O O O O Si Si Si O Si O Si Si O Si O O O O Si O Si Si O O O O O O Si O O Hf O O O O O O O Hf O O Hf O O Hf Hf Hf Hf O O O O O Hf O O O O O Hf O Hf Hf Hf O Hf O Hf Hf O O O Hf O Hf Hf O O O O Hf O O O O O O Hf O O Hf O O Hf O O Hf Hf O O O O O Ge O Ge O O O O O Zr O Ge Ge Zr Ge O O O O Ge O O O", "tags": "100011000101101101011011100110011111000111001110001001111000010000000100112112122211122211122211212112212121122112112112212212222112221121122211111111111111111111111111", "positions_angstrom": [[1.615, 3.066, 10.134], [8.499, 0.38, 6.36], [6.005, 5.307, 7.952], [9.253, 5.872, 6.895], [4.86, 0.866, 11.851], [7.431, 4.328, 9.448], [2.183, 1.842, 8.141], [8.112, 10.235, 7.803], [0.698, 2.908, 6.22], [6.356, 8.949, 9.238], [9.8, 2.844, 7.067], [9.782, 5.445, 10.329], [1.011, 1.864, 9.244], [5.594, 0.103, 7.334], [2.116, 9.611, 11.951], [1.534, 5.829, 15.332], [1.512, 9.627, 7.809], [7.008, 8.261, 10.537], [10.091, 1.973, 8.404], [8.396, 5.736, 9.474], [4.257, 4.077, 9.581], [7.318, 10.379, 5.348], [6.509, 1.008, 9.667], [2.894, 3.996, 10.563], [7.524, 1.077, 12.139], [7.854, 5.862, 6.062], [1.434, 7.113, 6.046], [3.319, 7.286, 12.133], [2.915, 8.382, 9.742], [1.994, 0.681, 5.78], [9.397, 4.352, 7.434], [0.595, 5.939, 11.148], [5.699, 3.257, 15.357], [1.048, 0.325, 11.786], [0.384, 5.635, 12.764], [5.927, 8.244, 11.754], [5.011, 2.874, 6.145], [5.503, 6.865, 5.845], [4.252, 7.87, 5.852], [7.462, 6.753, 10.292], [0.831, 7.542, 11.102], [0.8, 0.595, 10.209], [9.069, 6.907, 8.158], [4.816, 9.271, 5.137], [6.156, 3.041, 11.213], [2.037, 5.391, 10.626], [6.251, 4.023, 12.495], [2.5, 8.381, 8.201], [2.096, 2.129, 6.536], [8.59, 2.023, 6.338], [2.321, 8.19, 11.23], [5.71, 4.23, 5.564], [5.738, 3.947, 8.828], [0.24, 6.002, 14.312], [9.834, 4.789, 15.015], [6.242, 1.407, 11.21], [10.171, 7.435, 14.794], [1.685, 7.072, 7.665], [0.053, 6.23, 5.927], [9.991, 10.393, 6.054], [1.025, 9.971, 6.279], [3.426, 3.557, 12.014], [6.66, 10.376, 8.515], [6.28, 5.552, 6.351], [3.852, 8.416, 7.319], [5.303, 1.534, 5.263], [3.381, 3.003, 6.111], [5.571, 2.79, 7.69], [1.128, 8.597, 5.451], [10.172, 10.515, 12.543], [5.718, 0.02, 5.71], [2.946, 6.941, 5.36], [2.794, 4.674, 17.81], [2.684, 0.697, 19.527], [6.232, 8.828, 21.969], [7.027, 4.189, 15.552], [4.525, 4.558, 20.248], [6.229, 3.582, 21.97], [9.7, 0.966, 18.615], [7.982, 3.256, 23.781], [7.982, 8.507, 23.782], [4.48, 4.696, 22.264], [0.137, 7.697, 19.76], [9.913, 3.401, 17.834], [9.858, 2.653, 19.695], [9.73, 8.83, 21.965], [0.988, 0.813, 23.729], [7.98, 9.945, 22.256], [9.899, 1.552, 16.573], [2.74, 3.882, 19.735], [9.827, 6.059, 19.492], [9.734, 0.855, 21.774], [4.482, 0.813, 23.728], [2.728, 3.583, 21.971], [8.073, 3.746, 20.094], [4.39, 4.169, 15.705], [4.482, 9.944, 22.256], [4.124, 9.892, 19.978], [0.979, 3.254, 23.789], [8.076, 9.42, 13.856], [4.706, 6.791, 16.929], [6.231, 6.106, 21.779], [2.73, 7.36, 23.36], [0.744, 4.619, 20.114], [2.73, 2.107, 23.356], [1.144, 7.59, 16.726], [9.731, 2.109, 23.357], [4.826, 7.283, 19.621], [0.952, 4.346, 16.706], [0.976, 8.507, 23.783], [0.981, 4.694, 22.263], [9.866, 9.448, 19.289], [6.607, 1.571, 18.693], [2.733, 0.86, 21.768], [8.082, 9.458, 20.19], [4.12, 8.572, 18.369], [4.476, 3.254, 23.784], [6.644, 7.891, 19.952], [6.074, 3.203, 19.62], [9.734, 3.579, 21.97], [7.974, 0.817, 23.726], [2.729, 0.06, 17.6], [0.987, 6.066, 23.732], [0.979, 9.946, 22.255], [7.944, 6.594, 19.347], [2.735, 6.11, 21.776], [2.729, 8.834, 21.974], [9.73, 6.105, 21.779], [7.982, 6.065, 23.734], [10.041, 8.701, 17.362], [6.376, 0.324, 17.222], [6.229, 0.856, 21.77], [4.482, 8.503, 23.782], [6.232, 7.357, 23.361], [5.507, 3.112, 13.699], [0.098, 5.957, 17.614], [9.731, 7.362, 23.358], [3.97, 2.302, 19.412], [0.426, 0.073, 15.728], [6.229, 2.108, 23.354], [7.983, 4.695, 22.261], [4.481, 6.063, 23.738], [1.741, 1.566, 12.498], [1.135, 2.52, 16.18], [4.957, 9.366, 16.307], [7.3, 7.736, 15.972], [8.503, 10.163, 12.371], [6.232, 9.097, 18.398], [2.224, -0.064, 15.842], [2.382, 7.675, 18.157], [5.761, 1.806, 15.99], [5.559, 5.432, 12.178], [1.036, 10.132, 20.137], [5.78, 4.314, 18.02], [3.585, 1.828, 13.05], [8.291, 9.135, 10.993], [4.979, 7.036, 12.544], [5.584, 7.834, 15.739], [8.846, 8.868, 15.563], [8.416, 3.813, 14.556], [3.199, 0.915, 14.802], [1.384, 2.309, 19.708], [7.816, 4.21, 12.959], [8.918, 2.24, 14.978], [4.469, 5.067, 17.199], [5.078, 7.142, 14.26], [8.194, 0.09, 16.537], [2.29, 8.718, 15.546]]}, "run_times": ["melt and quench of 2 cells with the learned potential PET-MAD, 64 runs (168 atoms): 2,061 to 5,232 s each on 4 vCPUs (AMD EPYC, Intel Xeon).", "r²SCAN relaxation, 128 runs (168 atoms): 105 to 713 s each on 16 vCPUs (AMD EPYC, Intel Xeon).", "HSE06 single point, 3 runs (168 atoms): 410 to 518 s each on 16 vCPUs (AMD EPYC)."]}